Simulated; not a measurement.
{"formula": "Sr6Mn3FeO14", "space_group": "Amm2", "property": "electric field gradients and quadrupole couplings", "method": {"name": "r²SCAN+U (U = 1.7 eV on Mn and 2.5 eV on Fe)", "program": "dft", "known_error": "In our tests on 74 crystals, none a known magnet or with a U, 83 quadrupole couplings lay typically 10% from the measured ones, but small ones can be far off, and in four salts with nearly degenerate d orbitals Fe's Mössbauer splittings were mostly 1.6 to 3 times too large."}, "notes": ["The gradients are for atoms at rest. Vzz is the tensor's principal value of largest size. A coupling is the size of eQVzz/h, for the isotope's tabulated quadrupole moment Q (Stone, IAEA, INDC(NDS)-0833, 2021). A site's number counts its element's sites in the structure's order.", "The gradients are those of the magnetic state, whose order, uneven filling of the orbitals or slight distortion can give a site a gradient or an asymmetry that the structure's symmetry forbids. Where it makes a site's atoms differ, the largest is given. An NQR line leaves out the hyperfine field of that order, which would split it.", "The remaining notes are on the crystal's structure and ground state.", "r²SCAN+U can choose the wrong magnetic order, or give one to a crystal that really has none."], "caution": "Some of these results are doubtful; see the notes after them.", "structure": {"cell": {"a": 5.408, "b": 5.408, "c": 20.034}, "sites": [["Sr", "2a", 0, 0, -0.0003], ["Sr", "2a", 0, 0, 0.1824], ["Sr", "2a", 0, 0, 0.3662], ["Sr", "2b", 0.5, 0, 0.5], ["Sr", "2b", 0.5, 0, 0.6823], ["Sr", "2b", 0.5, 0, 0.8657], ["Mn", "2a", 0, 0, 0.5858], ["Mn", "2a", 0, 0, 0.7791], ["Mn", "2b", 0.5, 0, 0.28], ["Fe", "2b", 0.5, 0, 0.0866], ["O", "2a", 0, 0, 0.4907], ["O", "2a", 0, 0, 0.6835], ["O", "2a", 0, 0, 0.8741], ["O", "2b", 0.5, 0, 0.1825], ["O", "2b", 0.5, 0, 0.3746], ["O", "2b", 0.5, 0, 0.9903], ["O", "8f", 0.2484, 0.2483, 0.5871], ["O", "8f", 0.2504, 0.2497, 0.2784]], "relaxed_in": "r²SCAN+U (U = 1.7 eV on Mn and 2.5 eV on Fe)", "starting_structure": "a calculated one from the Materials Project"}, "values": {"sites": {"Sr1": {"Vzz_1e21_V_per_m2": -2.08, "asymmetry": 0.28, "isotope": "87Sr", "quadrupole_coupling_size_MHz": 15.4, "highest_NQR_line_MHz": 2.54}, "Sr2": {"Vzz_1e21_V_per_m2": 1.18, "asymmetry": 0.22, "isotope": "87Sr", "quadrupole_coupling_size_MHz": 8.7, "highest_NQR_line_MHz": 1.44}, "Sr3": {"Vzz_1e21_V_per_m2": -2.55, "asymmetry": 0.13, "isotope": "87Sr", "quadrupole_coupling_size_MHz": 18.8, "highest_NQR_line_MHz": 3.13}, "Sr4": {"Vzz_1e21_V_per_m2": -1.86, "asymmetry": 0.31, "isotope": "87Sr", "quadrupole_coupling_size_MHz": 13.7, "highest_NQR_line_MHz": 2.27}, "Sr5": {"Vzz_1e21_V_per_m2": 1.19, "asymmetry": 0.21, "isotope": "87Sr", "quadrupole_coupling_size_MHz": 8.75, "highest_NQR_line_MHz": 1.45}, "Sr6": {"Vzz_1e21_V_per_m2": -1.84, "asymmetry": 0.18, "isotope": "87Sr", "quadrupole_coupling_size_MHz": 13.6, "highest_NQR_line_MHz": 2.26}, "Mn1": {"Vzz_1e21_V_per_m2": 0.38, "asymmetry": 0.07, "Vzz_axis": "along c (towards a neighbouring O)", "isotope": "55Mn", "quadrupole_coupling_size_MHz": 3.07, "highest_NQR_line_MHz": 0.919}, "Mn2": {"Vzz_1e21_V_per_m2": -4.21, "asymmetry": 0.0, "Vzz_axis": "along c (towards a neighbouring O)", "isotope": "55Mn", "quadrupole_coupling_size_MHz": 33.6, "highest_NQR_line_MHz": 10.1}, "Mn3": {"Vzz_1e21_V_per_m2": -2.85, "asymmetry": 0.0, "Vzz_axis": "along c (towards a neighbouring O)", "isotope": "55Mn", "quadrupole_coupling_size_MHz": 22.8, "highest_NQR_line_MHz": 6.83}, "Fe": {"Vzz_1e21_V_per_m2": 0.46, "asymmetry": 0.02}, "O1": {"Vzz_1e21_V_per_m2": 7.23, "asymmetry": 0.0, "isotope": "17O", "quadrupole_coupling_size_MHz": 4.47, "highest_NQR_line_MHz": 1.34}, "O2": {"Vzz_1e21_V_per_m2": 10.2, "asymmetry": 0.0, "isotope": "17O", "quadrupole_coupling_size_MHz": 6.34, "highest_NQR_line_MHz": 1.9}, "O3": {"Vzz_1e21_V_per_m2": 7.87, "asymmetry": 0.01, "isotope": "17O", "quadrupole_coupling_size_MHz": 4.87, "highest_NQR_line_MHz": 1.46}, "O4": {"Vzz_1e21_V_per_m2": 12.5, "asymmetry": 0.0, "isotope": "17O", "quadrupole_coupling_size_MHz": 7.72, "highest_NQR_line_MHz": 2.32}, "O5": {"Vzz_1e21_V_per_m2": 8.8, "asymmetry": 0.01, "isotope": "17O", "quadrupole_coupling_size_MHz": 5.45, "highest_NQR_line_MHz": 1.63}, "O6": {"Vzz_1e21_V_per_m2": 9.19, "asymmetry": 0.0, "isotope": "17O", "quadrupole_coupling_size_MHz": 5.69, "highest_NQR_line_MHz": 1.71}, "O7": {"Vzz_1e21_V_per_m2": 12.1, "asymmetry": 0.07, "isotope": "17O", "quadrupole_coupling_size_MHz": 7.48, "highest_NQR_line_MHz": 2.24}, "O8": {"Vzz_1e21_V_per_m2": 12.2, "asymmetry": 0.03, "isotope": "17O", "quadrupole_coupling_size_MHz": 7.55, "highest_NQR_line_MHz": 2.26}}}, "ground_state": {"method": "r²SCAN+U", "program": "dft", "energy_above_hull_meV_per_atom": 14, "magnetic_order": "ferrimagnetic", "kind_of_order_is_decided_in_this_method": false}, "notes_on_the_results": {"notes": ["At Mn1, a coarser mesh of k-points changes the gradient by 10%.", "By Löwdin's projections, Mn1's d orbitals hold 5.00 electrons, and dxy + dx²−y² − (dxz + dyz)/2 − dz² is +0.01, with z along the axis of Vzz; Mn2's d orbitals hold 4.98 electrons, and dxy + dx²−y² − (dxz + dyz)/2 − dz² is −0.09, with z along the axis of Vzz; Mn3's d orbitals hold 4.99 electrons, and dxy + dx²−y² − (dxz + dyz)/2 − dz² is −0.09, with z along the axis of Vzz. These counts move charge from anions to cations, so they compare only between sites with like neighbours, and to about 0.03 electron. A positive imbalance makes Vzz more positive, but uneven p orbitals, which aren't counted, often outweigh it.", "At Sr1, Sr2, Sr3, Sr4, Sr5, Sr6, Fe, O1, O2, O3, O4, O5, O6, O7 and O8, a coarser mesh of k-points may change the gradient by up to a quarter, or by 0.04 × 10²¹ V/m² where it is small.", "The remaining notes are on the crystal's structure and ground state.", "The magnetic order is undecided, since the lowest states are too close to rank with confidence.", "The electrons with a U may settle in several states, and this is the lowest that a search found in this cell.", "The crystal comes out as a metal with its U, which suits insulators: a U favours moments, and an order of charges or orbitals that would open a gap can be missed."]}, "run_times": {"this_property": ["r²SCAN+U single point with electric field gradients, 2 runs (24 atoms, spin-polarised): 78 s (320 k-points) and 2.8 min (720 k-points) on 16 vCPUs (AMD EPYC).", "r²SCAN+U single point (24 atoms, 320 k-points, spin-polarised): 1.8 min on 16 vCPUs (AMD EPYC).", "Together these used 94 vCPU-minutes."]}}